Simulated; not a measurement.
{"formula": "InAlSb2", "space_group": "I-42d", "property": "thermal expansion", "method": {"name": "the quasi-harmonic approximation to first order (Grüneisen's relation), by finite displacements in r²SCAN+rVV10", "program": "The DFT code for the forces and stresses, with our own scripts for the phonons and their sums", "known_error": "In our test of r²SCAN on 31 insulators without moments, mostly simple and all bonded in three dimensions, the mean coefficient near 300 K was typically 9% from the measured one, and nine in ten were within 20%, while the seven whose axes were compared, all uniaxial, were typically 1 × 10⁻⁶/K off along an axis and 4 at worst, which a crystal that expands more may exceed."}, "notes": ["The phonons are frozen waves at 3 special wavevectors, in supercells of up to 32 atoms, with the crystal pulled and pushed by up to 0.8%.", "The modes and the stiffness are kept as at 0 K, so above 300 K a real crystal's coefficient usually rises further than these do.", "The full quasi-harmonic approximation, which lets the crystal soften as it swells and here, as a simplification, takes each frequency as a straight line in the strain, tends to overshoot in insulators.", "The listed modes are at the volume of 0 K, and their Grüneisen parameters are for pressure from all sides. A single mode's is less sure than a group's, above all at a low frequency.", "Left out are defects, melting and other changes of phase, and any anharmonicity beyond the modes' shift with strain.", "A mean coefficient is over the directions, and at one temperature unless a range is named. The bulk moduli are Reuss's bound. Those at 0 and 300 K are the static lattice's at those temperatures' volumes, so they have only the softening that comes from swelling. The modes are grouped by frequency, and their Grüneisen parameters are weighted by heat capacity. Those, the thermal pressures and any compliances are at the volume of 0 K with zero-point motion, and the mean coefficient is the thermal pressure over three times the modulus there.", "Wavevectors q are in the reciprocal axes of the conventional cell.", "The values leave out spin–orbit coupling.", "The remaining notes are on the crystal's structure and ground state.", "Without spin–orbit coupling, a narrow gap in r²SCAN+rVV10 of a compound of Sb, Te, Hg or Tl can be too wide as well as too narrow.", "With spin–orbit coupling a gap in r²SCAN+rVV10 is usually too narrow, so it needn't be nearer the real one than the gap without."], "structure": {"cell": {"a": 6.335, "c": 12.634}, "sites": [["In", "4a", 0, 0, 0], ["Al", "4b", 0, 0, 0.5], ["Sb", "8d", 0.271, 0.25, 0.125]], "relaxed_in": "r²SCAN+rVV10", "starting_structure": "a calculated one from the Alexandria database"}, "values": {"mean_linear_expansion_at_300_K_1e-6_per_K": 5.0, "expansion_by_axis_at_300_K_1e-6_per_K": {"a": 5.3, "b": 5.3, "c": 4.3}, "thermal_pressure_by_axis_at_300_K_MPa_per_K": {"a": 0.77, "b": 0.77, "c": 0.74}, "compliances_at_0_K_per_TPa": {"S11 + S12": 13.5, "S13": -6.94, "S33": 20.4}, "mean_linear_expansion_by_temperature_1e-6_per_K": {"100 K": 2.0, "200 K": 4.3, "300 K": 5.0, "400 K": 5.3, "500 K": 5.4, "700 K": 5.5, "1000 K": 5.6, "1300 K": 5.6}, "mean_linear_expansion_from_300_to_1000_K_1e-6_per_K": 5.4, "fully_quasi_harmonic_expansion_at_300_K_1e-6_per_K": 5.1, "mean_gruneisen_parameter_at_300_K": 0.62, "mean_frequency_by_third_of_the_modes_cm-1": {"lowest": 56, "middle": 146, "highest": 271}, "gruneisen_parameter_by_third_of_the_modes": {"lowest": -0.6, "middle": 1.2, "highest": 1.4}, "part_of_mean_expansion_by_third_of_the_modes_1e-6_per_K": {"lowest": -1.7, "middle": 3.2, "highest": 3.5}, "thermal_pressure_at_300_K_MPa_per_K": 0.76, "zero_point_swelling_percent_of_volume": 0.32, "volume_at_300_K_Å3_per_atom": 31.87, "density_at_300_K_g_per_cm3": 5.02, "static_bulk_modulus_GPa": 52, "bulk_modulus_at_0_K_GPa": 51, "bulk_modulus_at_300_K_GPa": 51, "heat_capacity_at_constant_pressure_at_300_K_J_per_K_mol_atoms": 23.5, "specific_heat_at_300_K_J_per_g_K": 0.244, "calculated_wavevectors": [{"at": "q = (1/4, 0, 1/4)", "percent_of_zone": 25.0, "modes_as_cm-1_and_gruneisen_parameter": [[29, -0.2], [35, 0.0], [51, -0.6], [56, -0.6], [58, -0.1], [64, -0.7], [68, -0.5], [80, -0.5], [83, -0.4], [127, 1.2], [134, 1.2], [142, 1.3], [162, 1.4], [166, 1.4], [172, 1.28], [174, 1.44], [177, 1.44], [179, 1.39], [290, 1.55], [293, 1.5], [303, 1.37], [306, 1.41], [308, 1.43], [314, 1.25]]}, {"at": "q = (1/4, 0, 3/4)", "percent_of_zone": 25.0, "modes_as_cm-1_and_gruneisen_parameter": [[39, -0.6], [47, -0.8], [50, -1.1], [54, -1.3], [56, -0.4], [61, -1.0], [71, -0.7], [75, -0.6], [91, 0.9], [118, 1.1], [132, 1.2], [141, 1.3], [164, 1.4], [170, 1.44], [174, 1.35], [175, 1.4], [176, 1.41], [178, 1.4], [291, 1.58], [294, 1.53], [304, 1.34], [309, 1.42], [311, 1.23], [312, 1.37]]}, {"at": "q = (1/2, 1/4, 1/4)", "percent_of_zone": 50.0, "modes_as_cm-1_and_gruneisen_parameter": [[42, -1.2], [45, -0.9], [48, -0.9], [52, -0.5], [58, -0.4], [61, -0.6], [70, -0.3], [80, -0.3], [107, 1.0], [125, 0.9], [131, 1.1], [134, 1.0], [163, 1.4], [168, 1.4], [172, 1.41], [174, 1.41], [177, 1.37], [177, 1.42], [292, 1.52], [300, 1.42], [301, 1.4], [305, 1.44], [308, 1.45], [312, 1.27]]}]}, "ground_state": {"method": "r²SCAN+rVV10", "program": "dft", "energy_above_hull_meV_per_atom": 0, "magnetic_order": "none"}, "notes_on_the_results": {"notes": ["As a check, another set that samples the zone more coarsely (3 special wavevectors, in supercells of up to 32 atoms) gives a mean coefficient of 4.8 × 10⁻⁶/K and a mean Grüneisen parameter of 0.60, both at 300 K. Along an axis the two sets' coefficients differ by up to 0.8 × 10⁻⁶/K. Both sets were chosen by the learned potentials PET-OMAD and PET-MAD, which give 3.3 and 3.7 × 10⁻⁶/K for the mean coefficient at 300 K, on structures that the potentials relaxed and DFT didn't.", "In the coarser set of wavevectors, the Grüneisen parameters of the groups of modes differ by up to 0.07, and their mean frequencies by up to 1%.", "Modes with a negative Grüneisen parameter, which stiffen as the crystal swells, take 1.8 × 10⁻⁶/K from the mean coefficient, which is 26% of what the rest adds. In the coarser set that share is 30%. They lie at 55 cm⁻¹ on average, with 58% of their kinetic energy on Sb.", "In DFT the crystal has no imaginary mode at the wavevectors that were calculated for these numbers, near the volume that zero-point motion gives it. It is stable throughout the zone in the learned potentials PET-OMAD, PET-MAD and PET-OMat, on structures that the potentials relaxed and DFT didn't.", "A separate calculation of its harmonic spectrum, by frozen waves, found no imaginary mode at its own wavevectors."]}, "run_times": {"this_property": ["The learned potential PET-OMAD, relaxation, and quasi-harmonic phonons in supercells (8-atom unit cell): 2.2 min on 4 vCPUs (AMD EPYC).", "The learned potential PET-MAD, relaxation, and quasi-harmonic phonons in supercells (8-atom unit cell): 2.7 min on 4 vCPUs (AMD EPYC).", "The learned potential PET-OMat, relaxation, and quasi-harmonic phonons in supercells (8-atom unit cell): 2.1 min on 4 vCPUs (AMD EPYC).", "r²SCAN+rVV10 single point, 12 runs (8 atoms, 5×5×5 k-mesh): 13 to 16 s each on 4 vCPUs (Intel Xeon), summing to 2.9 min.", "r²SCAN+rVV10 single point, 252 runs (32 atoms): from 22 s (24 k-points) to 2.0 min (36 k-points) on 16 vCPUs, summing to 4.0 h.", "Together these used 64 vCPU-hours."]}}